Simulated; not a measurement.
{"formula": "Pd2Au6Ga", "space_group": "P-1", "property": "relaxed structure and formation energy", "method": {"name": "r²SCAN", "program": "dft", "known_error": "On alloys and other crystals with few anions or none in our tests, it missed measured formation enthalpies by 0.05 eV per atom and volumes by 1.5% on average. Its competing phases and elements may have used any of our builds. Put on one zero, their energies agreed within 0.13 meV per atom in nine of ten, but about one magnetic run in fifty ended in another state."}, "notes": ["A learned potential took the relaxation's first steps, and DFT finished it. No distortion of lower symmetry was looked for, except any that an order of spins or orbitals brings, so the crystal may be unstable against one.", "The values with spin–orbit coupling rest on a further run, with no atom moved. All the others leave it out.", "The hull is built from a list of measured and predicted phases of these elements, in the same method. Most of those were relaxed by a learned potential and then loosely by DFT, which in a few left the potential's cell as it was.", "In our tests the cohesive energies of 22 transition metals missed by 0.4 eV per atom on average, and a compound carries its elements' errors in proportion.", "The states at the Fermi level are averaged over about 0.1 eV.", "A label such as Au1 counts that element's sites, in the structure's order.", "The formation energy is relative to fcc Pd (ferromagnetic in r²SCAN, unlike the real metal; the moments lower that metal by about 10 meV per Pd atom), fcc Au and α-Ga.", "Our list of phases has no other structure of this formula, so none was compared."], "values": {"formation_energy_eV_per_atom": -0.13, "energy_above_hull_meV_per_atom": 85, "cohesive_energy_eV_per_atom": 3.64, "band_gap_eV": 0.0, "states_at_fermi_level_per_eV_per_atom": 0.34, "unenhanced_sommerfeld_coefficient_mJ_per_K2_per_mol_of_atoms": 0.79, "density_g_per_cm3": 16.12, "volume_Å3_per_atom": 16.76, "magnetic_order": "none", "formation_energy_with_spin_orbit_eV_per_atom": -0.134, "band_gap_with_spin_orbit_eV": 0.0, "states_at_fermi_level_with_spin_orbit_per_eV_per_atom": 0.35, "dimensions_of_bonding": 3, "is_polar": false, "nearest_neighbours_Å": {"Pd–Ga": 2.58, "Au–Ga": 2.74, "Au–Au": 2.77}, "neighbours": {"Pd": "1 Ga at 2.58 Å, 10 Au at 2.84 to 3.04 Å and 1 Pd at 3.24 Å", "Au1": "7 Au at 2.77 to 3.07 Å, 2 Ga at 2.78 and 3.11 Å and 3 Pd (2 at 2.85 and 1 at 3.04 Å) [cuboctahedron]", "Au2": "7 Au at 2.82 to 3.06 Å, 4 Pd at 2.85 to 2.99 Å and 1 Ga at 2.85 Å [cuboctahedron]", "Au3": "2 Ga at 2.74 and 3.06 Å, 7 Au at 2.77 to 3.02 Å and 3 Pd (1 at 2.84, 1 at 2.85 and 1 at 2.86 Å) [cuboctahedron]", "Ga": "2 Pd at 2.58 Å and 10 Au at 2.74 to 3.11 Å [cuboctahedron]"}, "lowest_mixture_of_other_formulas": [{"formula": "Au", "share_of_atoms": 0.667}, {"formula": "Pd2Ga", "space_group": "Pnma", "share_of_atoms": 0.333, "formation_energy_eV_per_atom": -0.645, "structure_is_from": "the Materials Project"}], "energy_above_that_mixture_meV_per_atom": 85}, "structure": {"cell": {"a": 5.052, "b": 5.05, "c": 6.139, "alpha": 77.33, "beta": 86.58, "gamma": 80.86}, "sites": [["Pd", "2i", 0.3012, 0.6878, 0.3096], ["Au", "2i", 0.129, 0.5798, 0.7672], ["Au", "2i", 0.2346, 0.124, 0.5621], ["Au", "2i", 0.4207, 0.224, 0.1089], ["Ga", "1a", 0, 0, 0]], "relaxed_in": "r²SCAN", "before_relaxation": {"source": "a calculated one from the Alexandria database", "space_group": "P-1", "cell": {"a": 5.062, "b": 5.088, "c": 6.306, "alpha": 75.99, "beta": 85.57, "gamma": 80.74}, "sites": [["Pd", "2i", 0.3069, 0.6848, 0.3135], ["Au", "2i", 0.1268, 0.5692, 0.7677], ["Au", "2i", 0.2317, 0.1205, 0.5589], ["Au", "2i", 0.4281, 0.2242, 0.1094], ["Ga", "1a", 0, 0, 0]]}}, "notes_on_the_results": {"notes": ["No lower state came from starting with parallel or opposed spins."]}, "run_times": {"relaxation_and_ground_state": ["The learned potential PET-MAD, first guess at the structure, which DFT may not use (9 atoms): 15 s on 4 vCPUs (AMD EPYC).", "r²SCAN single point (9 atoms, 72 k-points, spin-polarised): 18 s on 4 vCPUs (AMD EPYC).", "r²SCAN single point, 12 runs: from 7 s (9 atoms, 240 k-points, light settings) to 46 s (18 atoms, 135 k-points, spin-polarised, light settings) on 16 vCPUs, summing to 4.1 min.", "r²SCAN relaxation, 2 runs (9 atoms): 19 s (280 k-points, 7 steps) and 41 s (640 k-points, 6 steps) on 16 vCPUs (AMD EPYC).", "r²SCAN single point with band energies (9 atoms, 300 k-points, bands at 764 k-points): 22 s on 16 vCPUs (AMD EPYC).", "r²SCAN single point with density of states (9 atoms, 120 k-points, 960-point k-mesh for the density of states): 12 s on 16 vCPUs (AMD EPYC).", "r²SCAN+SOC single point with density of states (9 atoms, 120 k-points, 960-point k-mesh for the density of states): 56 s on 16 vCPUs (AMD EPYC).", "Together these used 1.8 vCPU-hours."]}}